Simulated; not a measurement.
{"formula": "CaSc2Te4", "space_group": "P2/m", "property": "relaxed structure and formation energy", "method": {"name": "r²SCAN+rVV10", "program": "dft", "known_error": "On compounds with a large volume per atom in our tests, it missed measured formation enthalpies by 0.06 eV per atom and volumes by 1.7% on average. Its competing phases and elements may have used any of our builds. Put on one zero, their energies agreed within 0.13 meV per atom in nine of ten, but about one magnetic run in fifty ended in another state."}, "notes": ["A learned potential took the relaxation's first steps, and DFT finished it. No distortion of lower symmetry was looked for, except any that an order of spins or orbitals brings, so the crystal may be unstable against one.", "The values with spin–orbit coupling rest on a further run, with no atom moved. All the others leave it out.", "The hull is built from a list of measured and predicted phases of these elements, in the same method. Most of those were relaxed by a learned potential and then loosely by DFT, which in a few left the potential's cell as it was.", "In our tests the cohesive energies of 22 transition metals missed by 0.4 eV per atom on average, and a compound carries its elements' errors in proportion.", "A label such as Sc1 counts that element's sites, in the structure's order.", "The formation energy is relative to fcc Ca, hcp Sc (ferromagnetic in r²SCAN+rVV10, unlike the real metal; the moments lower that metal by about 40 meV per Sc atom) and trigonal Te.", "Its two gaps alone don't show whether spin–orbit coupling has inverted the bands.", "With spin–orbit coupling a gap in r²SCAN+rVV10 is usually too narrow, unless the bands are inverted, so it needn't be nearer the real one than the gap without."], "caution": "Some of these results are doubtful; see the notes after them.", "values": {"formation_energy_eV_per_atom": -1.561, "energy_above_hull_meV_per_atom": 19, "cohesive_energy_eV_per_atom": 4.51, "band_gap_eV": 0.44, "gap_is_direct": true, "least_direct_gap_eV": 0.44, "density_g_per_cm3": 4.88, "volume_Å3_per_atom": 31.15, "magnetic_order": "none", "formation_energy_with_spin_orbit_eV_per_atom": -1.552, "band_gap_with_spin_orbit_eV": 0.17, "least_direct_gap_with_spin_orbit_eV": 0.17, "dimensions_of_bonding": 3, "is_polar": false, "nearest_neighbours_Å": {"Sc–Te": 2.87, "Ca–Te": 3.09}, "neighbours": {"Ca": "6 Te (2 at 3.09 and 4 at 3.13 Å) [CaTe₆ octahedron, angles 85 to 95°]", "Sc1": "6 Te (4 at 2.95 and 2 at 2.97 Å) [ScTe₆ octahedron]", "Sc2": "6 Te (2 at 2.87 and 4 at 2.93 Å) [ScTe₆ octahedron]", "Te1": "3 Sc (1 at 2.87 and 2 at 2.95 Å) and 1 Ca at 3.09 Å", "Te2": "3 Sc (2 at 2.93 and 1 at 2.97 Å) and 2 Ca at 3.13 Å"}, "lowest_mixture_of_other_formulas": [{"formula": "Sc2Te3", "space_group": "Fddd", "share_of_atoms": 0.714, "formation_energy_eV_per_atom": -1.442, "structure_is_from": "the Materials Project"}, {"formula": "CaTe", "space_group": "Fm-3m", "share_of_atoms": 0.286, "formation_energy_eV_per_atom": -1.927, "structure_is_from": "the Materials Project"}], "energy_above_that_mixture_meV_per_atom": 19}, "structure": {"cell": {"a": 7.175, "b": 4.211, "c": 7.577, "beta": 107.71}, "sites": [["Ca", "1a", 0, 0, 0], ["Sc", "1f", 0, 0.5, 0.5], ["Sc", "1g", 0.5, 0, 0.5], ["Te", "2m", 0.2457, 0, 0.7289], ["Te", "2n", 0.2647, 0.5, 0.2661]], "relaxed_in": "r²SCAN+rVV10", "before_relaxation": {"source": "a calculated one, made by putting other elements into a structure from the Materials Project or the Crystallography Open Database and relaxing it with the learned potential PET-OMat", "space_group": "P2/m", "cell": {"a": 7.222, "b": 4.239, "c": 7.674, "beta": 107.45}, "sites": [["Ca", "1a", 0, 0, 0], ["Sc", "1f", 0, 0.5, 0.5], ["Sc", "1g", 0.5, 0, 0.5], ["Te", "2m", 0.2436, 0, 0.7259], ["Te", "2n", 0.2652, 0.5, 0.2678]]}}, "notes_on_the_results": {"notes": ["With a gap as narrow as this crystal's, r²SCAN+rVV10 can put the wrong valley lowest, as it does in Ge.", "Through its 6 Te, Ca shares edges with 2 Ca and 6 Sc, and corners with 6 Sc. Through its 6 Te, Sc1 shares edges with 4 Ca and 6 Sc. Through its 6 Te, Sc2 shares edges with 2 Ca and 6 Sc, and corners with 6 Ca.", "Another structure of this formula, one built by analogy in space group Pnma, lies 6 meV per atom above the crystal.", "No moments survive from a start with parallel spins.", "The band gap is direct, at Γ.", "In r²SCAN+rVV10, a gap as narrow as this crystal's is often half the real one, or less."]}, "run_times": {"relaxation_and_ground_state": ["The learned potential PET-MAD, first guess at the structure, which DFT may not use (7 atoms): 11 s on 4 vCPUs (Intel Xeon).", "r²SCAN+rVV10 single point, 4 runs (7 atoms): from 8 s (54 k-points) to 25 s (256 k-points) on 4 vCPUs (AMD EPYC), summing to 62 s.", "r²SCAN+rVV10 relaxation (7 atoms, 80 k-points, 5 steps): 8 s on 16 vCPUs (AMD EPYC).", "r²SCAN+rVV10 single point with band energies (7 atoms, 96 k-points, bands at 180 k-points): 18 s on 16 vCPUs (AMD EPYC).", "r²SCAN+rVV10 single point with band energies (7 atoms, 96 k-points, bands at 5 k-points): 11 s on 4 vCPUs (AMD EPYC).", "r²SCAN+rVV10+SOC single point with band energies, 2 runs (7 atoms, 54 k-points): 13 s (bands at 12 k-points) and 14 s (with a search for the band edges over many further k-points) on 16 vCPUs (AMD EPYC).", "Together these used 20 vCPU-minutes."]}}